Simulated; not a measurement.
{"step": "SiI3OC(CH3)(CHC(CH3)(O))* → SiI2OC(CH3)(CHC(CH3)(O))* + I*", "face": "MnP-type RhSi(011)", "about": "Part of a network of reactions for the thermal atomic layer deposition of RhSi on itself. The slab was cut from the crystal at rev-vdW-DF2's lattice (a = 5.570, b = 3.107, c = 6.393 Å), and is 7.0 Å thick, with its lowest 50% of atoms held and Si outermost. In rev-vdW-DF2 it had the lowest surface energy of 38 endings of 9 low-index faces that aren't polar, each in its smallest cell, at chemical potentials midway between those of the film's equilibria with its two neighbouring solids. In rev-vdW-DF2's tests of this slab with Cl, CO and an adatom, a finer k-mesh than the energies' moved an energy of adsorption by up to 0.02 eV (1.2%), and more held layers by 0.05 eV (3.8%), where the percentages are of those energies' mean size. The film is taken to be this form of the crystal, though it may grow in another, or be amorphous.", "method": "Plane-wave PAW DFT in our DFT code. rev-vdW-DF2 made the structures and vibrations, from starts that learned potentials proposed, and r²SCAN+rVV10, optB88-vdW and RPBE are single points on those structures. optB88-vdW is close kin to rev-vdW-DF2, so their agreement shows little, and RPBE has no dispersion, so it binds large fragments too weakly. A star marks what is adsorbed. Each fragment is alone in its cell on a clean face, where a film that grows is crowded and rough. Energies are electronic, with no zero-point energy unless they say so. The slab is Rh48Si48, with its lowest 48 atoms held, in a cell of 1.58 nm² by 27.5 Å, with a dipole correction. Its k-mesh is 2×2 shifted for structures and 2×2 shifted for energies, which are extrapolated from a Gaussian smearing of 0.2 eV. Each energy had a search for lower electronic states. rev-vdW-DF2's also tested for a magnet, and the other methods have spin only where it found one. Wavenumbers are with the slab held still, so by the reduced mass the stretch of a bond to one of its atoms is too low, by up to about half where that atom is much the lighter. Reactants and products are each at their lowest found, and apart, from runs that aren't among those timed here. For a metal complex that any cycle doses, a whole silane, H2, O2, O3 and N2O, that is only among the forms in which it lands from the gas. Free molecules and solids were relaxed in rev-vdW-DF2 too, in cells and meshes of their own, and each method has one cutoff for them and the slab. Atoms count as bonded within 1.22 times the sum of their covalent radii plus 0.1 Å, and hollows of different stacking aren't told apart.", "search": "The learned potential PET-MAD began 18 scans and 40 guesses with the bonds half made, and refined the lowest, which it also tried at 24 other places. Another learned potential climbed from 32 copies of the lowest tops. DFT tried 4 of the lowest paths, and a lower one may exist. Moves between sites and conformers are taken to be faster than the step. One calculator jumped between all these structures, which is the likely cause of any warning on its trajectory's energy.", "known_errors": ["Against 15 barriers of small molecules on Ru, Rh, Ir and NiAl, derived from measurements (three are those of functionals that match molecular beams, one of them RPBE), the mean absolute error was 0.41 eV (46% of the mean size) in rev-vdW-DF2, 0.50 (55%) in r²SCAN+rVV10, 0.35 (39%) in optB88-vdW and 0.16 (18%) in RPBE. On average rev-vdW-DF2 put the 7 from the gas 0.56 eV (77%) too low, the 5 splittings on the surface 0.29 eV (31%) too low and the 3 recombinations 0.28 eV (22%) too high. In rev-vdW-DF2, 29 differences between them of over 0.2 eV (0.87 on average) were 58% off, and 86% had the right sign. So rev-vdW-DF2 missed our pass mark (0.2 eV and 25%, with differences under 50% off and 85% right in sign). RPBE met it. Trends between faces are barely tested. No measured case had a halogen, a precursor or a large ligand, or was on Mo or a silicide.", "A random 162 steps were searched again on PET-MAD alone, about three times as hard and from another seed. In rev-vdW-DF2 its top was over 0.1 eV lower (about 14% of a typical barrier) in 24, and that much higher in 11. Only 10 of the lower ones were converged saddles that lead to the products, and those were at most 0.5 eV lower.", "As a test of the program alone, VASP made r²SCAN+rVV10 single points on the same structures for 1099 steps of smaller fragments without spin. Its barriers differed from our DFT code's by a mean 0.004 eV (0.6% of their mean size), and by at most 0.03."], "outcome": "The top is a saddle that was converged on DFT's forces, with a negative curvature along its mode. DFT relaxations from its two sides gave the structures before and after it. Those could stop at 0.05 eV/Å, so either may be a shelf and no true minimum.", "top_above_the_reactants_eV": {"rev-vdW-DF2": 0.34, "r²SCAN+rVV10": 0.53, "optB88-vdW": 0.26, "RPBE": 0.32, "range": "0.27 eV, 74% of their mean size (0.27 eV without RPBE)"}, "top_above_the_free_molecule_eV": {"rev-vdW-DF2": -2.18, "r²SCAN+rVV10": -2.26, "optB88-vdW": -2.4, "RPBE": -0.05, "range": "2.35 eV, 136% of their mean size (0.22 eV without RPBE)", "signs": "agree"}, "reaction_energy_eV": {"rev-vdW-DF2": -1.76, "r²SCAN+rVV10": -1.82, "optB88-vdW": -1.6, "RPBE": -1.16, "range": "0.66 eV, 42% of their mean size (0.22 eV without RPBE)", "signs": "agree"}, "rates": {"about": "By transition-state theory, at kT/h over the highest in free energy of the top and the two sides, with no tunnelling, diffusion or count of equivalent paths. Where two fragments meet, a constant is per site, and is to be multiplied by both coverages. The adsorbate's atoms vibrate harmonically on a rigid slab, with imaginary modes and those under 50 cm⁻¹ raised to that, which understates the entropy of what is loosely bound.", "°C": [200, 300, 400], "forward": {"rev-vdW-DF2_zero_point_change_to_the_top_eV": -0.03, "rev-vdW-DF2_prefactor_over_the_top_at_300_°C_per_s": "1.0e+13", "log10_rate_constant_per_s": {"rev-vdW-DF2": [9.8, 10.4, 10.8], "r²SCAN+rVV10": [7.7, 8.7, 9.4], "optB88-vdW": [10.6, 11.0, 11.4], "RPBE": [9.9, 10.5, 10.9], "range": [2.9, 2.3, 2.0], "range_without_RPBE": [2.9, 2.3, 2.0]}}, "backward": {"rev-vdW-DF2_zero_point_change_to_the_top_eV": -0.03, "rev-vdW-DF2_prefactor_over_the_top_at_300_°C_per_s": "1.1e+13", "log10_rate_constant_per_s": {"rev-vdW-DF2": [-9.0, -5.2, -2.4], "r²SCAN+rVV10": [-11.7, -7.3, -4.3], "optB88-vdW": [-6.6, -3.1, -0.7], "RPBE": [-2.6, 0.2, 2.1], "range": [9.1, 7.5, 6.4], "range_without_RPBE": [5.1, 4.2, 3.6]}}, "from_the_gas": {"about": "Of an ideal gas that is trapped at every collision, and then either leaves or takes this step, on 15 sites a nm².", "collisions_per_site_and_s_at_10_Pa": [3600.0, 3300.0, 3000.0], "log10_chance_per_collision": {"rev-vdW-DF2": [0.0, 0.0, 0.0], "r²SCAN+rVV10": [0.0, 0.0, 0.0], "optB88-vdW": [0.0, 0.0, 0.0], "RPBE": [-6.5, -6.5, -6.5], "range": [6.5, 6.5, 6.5], "range_without_RPBE": [0.0, 0.0, 0.0]}}}, "in_rev-vdW-DF2": {"apart": {"SiI3OC(CH3)(CHC(CH3)(O))*": "O to 1 Si; C to 1 Si; I to 1 Si; I to 1 Rh", "SiI2OC(CH3)(CHC(CH3)(O))*": "O to 1 Si; C to 1 Si; Si to 2 Rh; I to 2 Rh", "I*": "I to 2 Rh and 1 Si"}, "along_the_path": {"before": {"eV_against_the_top_on_the_structures_mesh": -0.32, "parting_Si15–I17_Å": 2.53, "bonded": "O to 1 Si; C to 1 Si; I to 1 Si; I to 1 Rh"}, "top": {"eV_against_the_top_on_the_structures_mesh": 0.0, "parting_Si15–I17_Å": 3.41, "bonded": "O to 1 Si; C to 1 Si; I to 1 Si; I to 2 Rh and 1 Si"}, "after": {"eV_against_the_top_on_the_structures_mesh": -0.47, "parting_Si15–I17_Å": 4.97, "bonded": "O to 1 Si; C to 1 Si; I to 1 Si; I to 2 Rh and 1 Si; I to 1 Rh"}}, "at_the_top": {"bonds_to_the_slab_Å": {"O6–Si(s)": [1.69], "C9–Si(s)": [1.96], "I16–Si(s)": [2.57], "I17–Rh(s)": [2.82, 2.83], "I17–Si(s)": [2.98]}, "own_bonds_Å": {"C1–C5": 1.49, "C5–O6": 1.38, "C5–C7": 1.36, "C7–C9": 1.51, "C9–C10": 1.52, "C9–O14": 1.42, "O14–Si15": 1.63, "Si15–I16": 3.02, "Si15–I18": 2.58}, "bader_charge_e": -1.85, "bader_charges_e": {"C1": 0.03, "C5": 0.48, "O6": -1.34, "C7": -0.05, "C9": -0.04, "C10": 0.02, "O14": -1.4, "Si15": 1.27, "I16": -0.37, "I17": -0.15, "I18": -0.47}, "work_function_eV": {"clean": 4.84, "with_it": 5.35}, "d_band_centre_of_the_bonded_atoms_when_clean_eV": -2.06, "largest_move_of_a_slab_atom_Å": 0.27, "wavenumbers_cm-1": "26i 15 27 33 44 56 60 69 82 98 105 116 132 159 183 190 211 228 229 262 284 315 336 410 479 487 582 634 707 795 839 905 993 1008 1015 1035 1079 1138 1157 1284 1347 1355 1405 1414 1417 1428 1560 2913 2928 2969 2999 3037 3042 3080", "structure_Å": "C1 0.00 0.00 2.74; H2 -0.07 0.78 1.97; H3 0.47 0.46 3.63; H4 -1.01 -0.34 3.01; C5 0.86 -1.13 2.28; O6 2.12 -0.71 1.88; C7 0.49 -2.44 2.36; H8 -0.54 -2.62 2.67; C9 1.30 -3.70 2.19; C10 2.73 -3.63 2.71; H11 3.23 -4.60 2.56; H12 3.31 -2.85 2.20; H13 2.71 -3.40 3.79; O14 0.61 -4.76 2.83; Si15 0.31 -5.87 3.98; I16 -2.27 -6.67 2.63; I17 2.28 -7.54 1.75; I18 -0.66 -4.49 5.93; Si(s) 2.43 -0.76 0.22; Si(s) 1.14 -4.04 0.26; Si(s) -1.41 -6.69 0.21; Rh(s) 3.54 -7.44 -0.78; Rh(s) 0.91 -6.44 -0.45; Si(s) 3.27 -9.73 0.00"}}, "notes": ["SiI3OC(CH3)(CHC(CH3)(O))* is taken as it lands from the gas, with no full bond from its Si to the slab. A form with one may be much lower, and may be the one in which it lands on another face."], "run_times": ["a search for a fragment's poses with the learned potential PET-MAD (114 atoms): 1,366 s on 16 vCPUs (AMD EPYC).", "a search for a step's saddles with the learned potential PET-MAD (114 atoms): 1,486 s on 16 vCPUs (Intel Xeon).", "rev-vdW-DF2 search for a saddle and its ends in our DFT code, with the learned potential PET-MAD choosing the steps, 2 runs (114 atoms): 1,237 to 1,553 s each on 16 vCPUs (AMD EPYC, Intel Xeon).", "rev-vdW-DF2 relaxation of a slab in our DFT code (96 atoms): 34 s on 16 vCPUs (AMD EPYC).", "rev-vdW-DF2 single point on a slab in our DFT code, with a search for lower electronic states, 3 runs (96 to 114 atoms): 38 to 704 s each on 16 vCPUs (AMD EPYC, Intel Xeon).", "r²SCAN+rVV10 single point on a slab in our DFT code, with a search for lower electronic states, 2 runs (96 to 114 atoms): 191 to 238 s each on 16 vCPUs (AMD EPYC).", "optB88-vdW single point on a slab in our DFT code, with a search for lower electronic states, 2 runs (96 to 114 atoms): 39 to 82 s each on 16 vCPUs (AMD EPYC, Intel Xeon).", "RPBE single point on a slab in our DFT code, with a search for lower electronic states, 2 runs (96 to 114 atoms): 37 to 51 s each on 16 vCPUs (AMD EPYC, Intel Xeon).", "searches for saddles and their ends with a learned potential, and not DFT (114 atoms): 43 s on one shared H100.", "rev-vdW-DF2 force constants of an adsorbate by finite differences in our DFT code, 3 runs (114 atoms): 857 to 2,003 s each on 16 vCPUs (AMD EPYC, Intel Xeon)."]}